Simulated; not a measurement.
{"material": "amorphous Fe₈₂B₁₃Nb₅", "nominal_atomic_percent": {"B": 13.0, "Fe": 82.0, "Nb": 5.0}, "how_its_cells_were_made": "The learned potential PET-OMat-S 1.0 cooled 4 melts of about 100 atoms (starting temperature 2400 to 2600 K) at 67 to 71 K/ps, with its pressure corrected to DFT's, to 45% of their starting temperature, and then to 300 K in a few ps. VASP, in r²SCAN at one k-point, with collinear spin from a ferromagnetic start, then relaxed each glass's atoms and volume at 0 K. So fast a quench leaves more disorder than a real glass has, and the composition may really crystallise or unmix.", "cell": "Number 3 of 4. One cell's values scatter about the glass's.", "atoms_in_the_cell": {"B": 13, "Fe": 82, "Nb": 5}, "structure": {"method": "A learned potential's quench, relaxed in r²SCAN by VASP.", "cubic_cell_side_angstrom": 10.433, "positions_angstrom": {"B": [[5.14, 5.47, 1.2], [2.73, 2.54, 6.7], [5.31, 0.44, 4.88], [5.35, 8.21, 6.36], [1.95, 1.54, 2.91], [9.06, 0.23, 6.49], [4.05, 7.56, 8.93], [3.39, 1.67, 10.17], [8.09, 0.15, 10.24], [6.97, 7.09, 9.77], [8.84, 3.72, 3.81], [1.38, 7.75, 7.74], [1.98, 4.71, 0.48]], "Fe": [[2.92, 4.34, 5.16], [0.04, 6.36, 7.06], [1.1, 5.49, 9.18], [9.65, 1.72, 5.1], [4.67, 1.54, 1.3], [3.79, 3.81, 0.93], [4.21, 3.99, 7.4], [6.08, 3.58, 1.47], [1.75, 8.15, 5.7], [7.07, 4.93, 3.39], [9.66, 5.6, 2.95], [8.31, 1.58, 3.21], [3.73, 5.43, 9.58], [6.95, 8.76, 0.86], [2.49, 3.35, 9.05], [7.36, 8.87, 6.29], [3.93, 0.63, 3.49], [5.87, 8.67, 8.63], [3.63, 1.27, 8.07], [2.89, 0.24, 5.95], [1.4, 4.09, 7.04], [1.78, 4.67, 2.78], [2.79, 8.44, 1.52], [8.75, 9.79, 1.94], [1.75, 2.09, 4.82], [5.81, 0.51, 9.68], [4.87, 9.64, 1.52], [8.38, 3.58, 1.73], [7.97, 7.61, 3.22], [8.11, 6.84, 7.53], [9.69, 1.54, 0.82], [1.57, 9.76, 8.04], [0.19, 0.48, 2.96], [7.15, 6.13, 1.32], [7.19, 0.88, 5.53], [8.52, 5.39, 5.33], [1.5, 1.06, 9.64], [7.02, 1.09, 1.33], [1.69, 2.61, 1.04], [2.66, 7.07, 3.54], [7.53, 0.18, 8.01], [5.06, 2.88, 9.45], [0.1, 2.9, 2.89], [6.57, 6.85, 5.18], [4.52, 5.01, 3.28], [6.09, 2.16, 7.42], [1.04, 5.99, 4.85], [2.27, 7.63, 9.65], [6.2, 4.96, 9.84], [2.64, 6.12, 7.34], [0.82, 1.66, 7.2], [9.86, 8.89, 7.2], [3.56, 9.72, 9.78], [10.39, 4.34, 0.82], [0.01, 3.91, 5.13], [8.72, 2.14, 7.3], [8.26, 8.69, 9.26], [2.13, 9.61, 3.59], [5.6, 4.48, 5.42], [0.18, 8.2, 3.14], [7.62, 3.2, 5.38], [4.31, 8.95, 4.7], [8.81, 9.78, 4.43], [5.03, 7.33, 0.17], [3.56, 2.89, 3.14], [0.9, 6.63, 1.15], [5.28, 10.28, 6.91], [3.22, 6.16, 1.4], [3.54, 8.54, 7.3], [2.56, 0.43, 1.35], [4.47, 2.25, 5.57], [10.37, 7.74, 9.26], [5.95, 2.24, 3.59], [6.53, 9.97, 3.33], [0.01, 3.03, 9.22], [9.76, 0.4, 8.87], [9.46, 7.55, 5.22], [4.04, 6.57, 5.45], [9.45, 4.29, 7.4], [0.53, 10.16, 5.39], [9.1, 7.52, 1.02], [7.07, 4.34, 7.54]], "Nb": [[8.89, 5.53, 9.63], [5.49, 6.34, 7.71], [0.59, 9.42, 0.52], [5.31, 7.39, 2.81], [7.78, 2.54, 9.61]]}}, "density": {"method": "The volume that VASP's r²SCAN gave after the learned potential's quench.", "known_error": "Against 31 measured amorphous metals it was 3% high on average, and its root-mean-square error in a change was 9%.", "g_per_cm3": 7.58}}